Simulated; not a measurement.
{"formula": "VFeRu3", "space_group": "P-1", "property": "Bader charges", "method": {"name": "r²SCAN, with Bader's analysis of the density", "program": "our DFT code", "known_error": "In our tests on over 100 crystals, our DFT code's and VASP's mean charges of an element differed by 0.01 e in the median, and by about 0.3 e at most, in perchlorates, where our DFT code's match a calculation with all the electrons."}, "notes": ["Sites are numbered by element in the order of the structure's list, and are given only where an element's atoms differ by 0.05 e or more.", "A Bader charge is not an oxidation state: in a salt it's usually smaller, and in an alloy it also counts how the atoms share the space.", "Our own script averages the atoms' charges, and gives any maximum of the density on a bond between two like atoms of a non-metal or metalloid to those atoms.", "Electrons between the atoms, as in an electride, count as an atom's unless the density has a maximum there.", "The remaining notes are on the crystal's structure and ground state.", "r²SCAN puts the magnetic metals Cr, Fe and Co too low in energy beside many of their compounds, so one that has been made can seem unstable, most of all where that element is among its competing phases.", "r²SCAN can give a metal moments that are too large, or that the real one lacks, and can choose the wrong order."], "values": {"mean_charges_e": {"V": 1.09, "Fe": 0.25, "Ru": -0.45}, "charges_of_unlike_sites_e": {"Ru1": -0.48, "Ru2": -0.44, "Ru3": -0.42}, "mean_basin_volumes_Å3": {"V": 9.4, "Fe": 11.0, "Ru": 15.1}}, "structure": {"cell": {"a": 4.631, "b": 5.003, "c": 6.863, "alpha": 108.96, "beta": 90.98, "gamma": 116.93}, "sites": [["V", "2i", 0.0464, 0.3982, 0.1616], ["Fe", "2i", 0.2496, 0.8139, 0.5565], ["Ru", "2i", 0.1589, 0.9869, 0.2406], ["Ru", "2i", 0.3561, 0.4025, 0.646], ["Ru", "2i", 0.4362, 0.1967, 0.9452]], "relaxed_in": "r²SCAN", "starting_structure": "a calculated one from the Alexandria database"}, "ground_state": {"method": "r²SCAN", "program": "our DFT code", "energy_above_hull_meV_per_atom": 139, "magnetic_order": "antiferromagnetic"}, "run_times": {"this_property": ["Our DFT code, r²SCAN single point with Bader charges (20 atoms, 360 k-points, spin-polarised): 3.7 min on 16 vCPUs (Intel Xeon)."]}}